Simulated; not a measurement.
{"formula": "Ba2AgZn3In4", "space_group": "P-4m2", "property": "optical response and colour of a metal", "method": {"name": "r²SCAN", "program": "dft", "known_error": "In our tests on 21 metals, its reflectance near 633 nm missed the measured one by 4 percentage points in the median, but by 19 to 28 in copper, TiN and AuAl₂, and in an earlier test by 38 in VN."}, "notes": ["The spectrum is that of independent particles, without local fields or spin–orbit coupling. The free electrons' damping isn't calculated, but taken as 0.1 eV. The transitions between bands are smeared by 0.1 eV, and their lifetimes, which would smooth peaks and dips, are left out.", "A reflectance is a flat surface's at normal incidence, and the colour is that of its mirror reflection in daylight. They and ε are means over polarisations. The film is free-standing and has that mean ε, and the sunlight is AM1.5G. The sphere is far smaller than the wavelength, and a value for a range is a mean over photon energy.", "The lowest plasmon is taken as the first energy at which ε₁ rises through zero with an ε₂ under 2, or under 5 if that zero is sharp. The strongest peak of energy loss can lie far higher. Over 8 eV ε₁ often grazes zero, so the plasmon can be many eV wide, and another zero could have counted. Its energy hasn't been tested against measurement."], "structure": {"cell": {"a": 4.767, "c": 11.398}, "sites": [["Ba", "2g", 0, 0.5, 0.2455], ["Ag", "1a", 0, 0, 0], ["Zn", "1b", 0.5, 0.5, 0], ["Zn", "2g", 0, 0.5, 0.6345], ["In", "1c", 0.5, 0.5, 0.5], ["In", "1d", 0, 0, 0.5], ["In", "2g", 0, 0.5, 0.8751]], "relaxed_in": "r²SCAN", "starting_structure": "a calculated one from the Alexandria database"}, "values": {"unscreened_plasma_energy_of_free_electrons_eV": 4.69, "least_unscreened_plasma_energy_over_polarisations_eV": 4.04, "polarisation_of_plasmon_and_onset": "across c", "lowest_plasmon_eV": 10.16, "interband_onset_eV": null, "reflectance_percent": {"450 nm": 55, "550 nm": 54, "633 nm": 57, "650 nm": 58}, "permittivity_at_633_nm": {"ε1": -5.4, "ε2": 16}, "interband_ε2": {"0.5 eV": 51, "0.75 eV": 31, "1 eV": 25, "1.25 eV": 22, "1.5 eV": 23, "2 eV": 16, "3 eV": 11, "5 eV": 4.5}, "plasmonic_quality_−ε1/ε2_at_633_nm": 0.33, "colour_CIELAB": {"L*": 79, "a*": 2, "b*": 0, "C*": 2}, "sunlight_absorbed_by_an_opaque_piece_percent": 37, "daylight_through_a_10_nm_film_percent": 28, "width_of_hyperbolic_range_eV": 0.0, "absorption_of_a_small_sphere_in_water_um2_per_um3": {"400 to 700 nm": 19, "700 to 1350 nm": 6.0}, "mean_interband_ε2_from_800_to_2500_nm": 28}, "ground_state": {"method": "r²SCAN", "program": "dft", "energy_above_hull_meV_per_atom": 55, "magnetic_order": "none"}, "notes_on_the_results": {"notes": ["The free electrons' plasma energy is 4.69 eV (5.0 across c and 4.0 along c). The plasmon is given for light polarised across c, where the crystal conducts best. With the transitions between bands, the lowest plasmon lies at 10.16 eV, where that polarisation's ε₁ rises through zero and ε₂, with the free electrons' part, is 0.60.", "For light polarised across c, the ε₂ of the transitions between bands is already over 1 at 0.3 eV, the lowest energy that is looked at, so no onset is given. A clear window, in which it stays under 1 just above the plasmon, is looked for only where the plasmon lies under 5 eV.", "At 633 nm, by axis, ε is −6.7 + 20i across c and −2.8 + 9.6i along c. Depending on the polarisation, it reflects 61% across c and 49% along c, a contrast of 12 points.", "The absorption of a small sphere of it in water has no strong, clear peak between 0.5 and 5 eV, but rises to 118 μm² per μm³ by 5 eV. The sphere's plasmon needs ε₁ near −3.5 and a small ε₂.", "From 2.20 eV to 2.40 eV, ε₁ is negative for one polarisation and positive for another, and that is the widest of several such stretches. But to count as hyperbolic it has to be larger in size than ε₂ in both, and no such range is 0.05 eV wide. Within that stretch it comes nearest at 2.28 eV, where ε is −5.6 + 16i across c and 0.31 + 11i along c."]}, "run_times": {"this_property": ["r²SCAN single point with independent-particle optics (10 atoms, 256 k-points, 128-point k-mesh for the optics, 148 bands, k·p interpolation between the k-points): 2.4 min on 4 vCPUs (AMD EPYC)."]}}